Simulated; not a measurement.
{"material": "PdH on O-terminated diamond(111)", "family": "contacts to diamond", "design": {"semiconductor": "diamond", "face": "(111)", "contact": "PdH", "termination": "O"}, "name": "PdH on O-terminated diamond(111)", "semiconductor": "diamond", "semiconductor_face": "(111)", "contact": "PdH", "contact_structure": "relaxed from COD 1539199", "contact_space_group": "Fm-3m", "spin": "none, so any magnetic order is left out", "terminating_element": "O", "segregated_element": null, "method": "Periodic cells of alternating semiconductor and contact, each with two interfaces and its own orientation of the contact, which takes the strain. The learned potential PET-MAD chose each cell's endings and arrangement. Our DFT code then relaxed all but the semiconductor's middle in r²SCAN (PAW, 480 eV). A barrier joins r²SCAN's Fermi level to the bulk's HSE06 band edges through the electrostatic potential in that middle, with spin–orbit coupling in the valence edge. It and the interface energy are means of the cell's two interfaces. The interface energy is against the bulk semiconductor and the strained contact, whose strain energy is the learned potential's, at the chemical potentials given, which are in the middle of any range that is left free, and against the pure element for any added atoms. That with no reservoir has each cell at the potentials that favour it least, of those that the two crystals allow. A relaxation has settled once its forces are under 0.12 eV/Å and the next step promises under 0.03 eV, or once they are under 0.35 eV/Å and two steps have gained under 0.03 eV.", "check_against_measurements": {"summary": "This method failed its comparison with measurements on such contacts. Against published hole barriers of 38 contacts on bare or terminated diamond, it was 0.62 eV off (root mean square), and 0.31 eV too high on average. The difference between two contacts or terminations was 0.66 eV off, which ties with the 0.67 eV of predicting none. Compounds and interface energies are unchecked. That comparison came before terminated faces were made to keep their order, and a rerun of most of those cases was no better. The calculated gap is 5.30 eV, against a measured 5.47 (as quoted by Baumann and Nemanich, Journal of Applied Physics 83, 2072, 1998). So these values are this method's, and aren't known to be a real contact's.", "properties": {}}, "notes": ["with one cell, the barrier is that of the arrangement found, and another search could give a different one", "the interface energy includes the added atoms' binding, against their own gas or crystal, so it can be negative", "every interface is clean and at 0 K; the search lets the outer 3 to 4 Å of each crystal mix, which for a reactive metal can take up most or all of the contact, as that may be only 11 Å thick", "the search is short and can miss the lowest arrangement, and the barriers have no image lowering or band bending", "the k-mesh is shifted to leave out the zone's centre, so states at a band's very edge aren't sampled; a negative barrier means that the Fermi level lies in the band, and its size is rough", "VASP supplied the band edges' small steps from the k-mesh to the true extrema, and the spin–orbit shift", "each face has one terminating atom for each of its outer atoms, and the search favoured arrangements that keep that layer on it under the contact"], "electron_barrier_eV": 4.33, "hole_barrier_eV": 0.96, "hse06_band_gap_eV": 5.3, "interface_energy_J_per_m2": -3.77, "interface_energy_with_no_reservoir_J_per_m2": -3.7, "values_are": "means over the cells", "cells_without_a_result": 0, "barrier_standard_error_eV": 0.52, "barrier_standard_error_is": "from the 0.52 eV by which such a contact's cells usually scatter", "chemical_potentials_against_the_elements_eV": {"C": 0.0, "Pd": -0.07, "H": -0.07}, "cells": [{"contact_face": "(111)", "contact_strains_percent": [-1.6, -1.6], "area_angstrom2": 49.4, "formula": "C180H42O18Pd35", "electron_barrier_eV": 4.33, "hole_barrier_eV": 0.96, "interface_energy_J_per_m2": -3.77, "k_mesh": [4, 4, 1], "largest_force_eV_per_angstrom": 0.308, "relaxation_settled": true, "thickest_mixed_layer_angstrom": 0.0, "contact_atoms": 77, "contact_atoms_over_3.6_angstrom_from_the_semiconductors": 61, "structure_from_the_learned_potential": {"lattice_angstrom": [[7.553, 0.0, 0.0], [-3.777, 6.541, 0.0], [0.242, -0.361, 37.49]], "species": ["Pd", "Pd", "Pd", "Pd", "Pd", "Pd", "Pd", "H", "H", "H", "H", "H", "H", "H", "H", "H", "H", "H", "H", "H", "H", "O", "O", "O", "O", "O", "O", "O", "O", "O", "C", "C", "C", "C", "C", "C", "C", "C", "C", "C", "C", "C", "C", "C", "C", "C", "C", "C", "C", "C", "C", "C", "C", "C", "C", "C", "C", "C", "C", "C", "C", "C", "C", "C", "C", "C", "C", "C", "C", "C", "C", "C", "C", "C", "C", "C", "C", "C", "C", "C", "C", "C", "C", "C", "C", "C", "C", "C", "C", "C", "C", "C", "C", "C", "C", "C", "C", "C", "C", "C", "C", "C", "C", "C", "C", "C", "C", "C", "C", "C", "C", "C", "C", "C", "C", "C", "C", "C", "C", "C", "C", "C", "C", "C", "C", "C", "C", "C", "C", "C", "C", "C", "C", "C", "C", "C", "C", "C", "C", "C", "C", "C", "C", "C", "C", "C", "C", "C", "C", "C", "C", "C", "C", "C", "C", "C", "C", "C", "C", "C", "C", "C", "C", "C", "C", "C", "C", "C", "C", "C", "C", "C", "C", "C", "C", "C", "C", "C", "C", "C", "C", "C", "C", "C", "C", "C", "C", "C", "C", "C", "C", "C", "C", "C", "C", "C", "C", "C", "C", "C", "C", "C", "C", "C", "C", "C", "C", "C", "C", "C", "O", "O", "O", "O", "O", "O", "O", "O", "O", "H", "H", "H", "H", "H", "H", "H", "H", "H", "H", "H", "H", "H", "H", "Pd", "Pd", "Pd", "Pd", "Pd", "Pd", "Pd", "Pd", "Pd", "Pd", "Pd", "Pd", "Pd", "Pd", "H", "H", "H", "H", "H", "H", "H", "Pd", "Pd", "Pd", "Pd", "Pd", "Pd", "Pd", "H", "H", "H", "H", "H", "H", "H", "Pd", "Pd", "Pd", "Pd", "Pd", "Pd", "Pd"], "cartesian_positions_angstrom": [[-1.252, 5.521, -15.105], [5.235, -0.114, -15.127], [3.621, 4.541, -15.091], [0.417, 0.798, -15.089], [5.774, 2.683, -15.079], [0.908, 3.627, -15.089], [3.04, 1.708, -15.057], [2.537, 3.264, -14.413], [0.352, 5.213, -14.4], [3.089, 6.124, -14.42], [-0.141, 2.323, -14.408], [5.281, 4.266, -14.397], [4.666, 1.444, -14.404], [3.316, 5.739, -12.236], [0.389, 6.448, -12.253], [-2.113, 6.399, -12.239], [5.799, 1.404, -12.217], [1.954, 3.649, -12.23], [0.342, 2.156, -12.223], [-1.013, 4.298, -12.146], [4.318, 3.11, -12.143], [-3.708, 6.516, -11.938], [1.288, 2.234, -11.936], [2.573, 0.052, -11.918], [2.553, 4.38, -11.923], [3.836, 2.235, -11.931], [-2.456, 4.332, -11.917], [-1.186, 2.169, -11.923], [-0.02, 4.387, -11.916], [5.083, 0.051, -11.934], [-2.501, 4.361, -10.557], [3.795, 2.195, -10.547], [2.523, 0.009, -10.526], [3.787, 6.532, -10.53], [2.522, 4.364, -10.526], [1.262, 2.193, -10.532], [-0.005, 4.368, -10.53], [1.261, 6.549, -10.528], [-1.246, 2.177, -10.518], [3.779, 0.736, -10.016], [6.297, 0.724, -10.007], [1.263, 0.728, -10.014], [2.523, 2.912, -10.005], [3.78, 5.085, -10.006], [1.258, 5.09, -10.016], [-1.255, 5.092, -9.996], [5.044, 2.907, -9.998], [0.001, 2.911, -9.997], [3.778, 0.733, -8.479], [6.294, 0.722, -8.476], [3.781, 5.088, -8.478], [2.52, 2.91, -8.474], [5.041, 2.911, -8.477], [-1.256, 5.089, -8.473], [1.258, 5.09, -8.481], [1.257, 0.73, -8.48], [-0.002, 2.906, -8.47], [5.036, 1.456, -7.96], [-2.514, 5.819, -7.964], [3.779, 3.636, -7.964], [2.516, 1.455, -7.965], [2.519, 5.812, -7.96], [0.001, 5.82, -7.963], [-0.001, 1.45, -7.961], [1.258, 3.635, -7.963], [-1.26, 3.636, -7.957], [5.031, 1.454, -6.422], [-2.517, 5.816, -6.425], [3.776, 3.635, -6.424], [-0.0, 5.82, -6.425], [2.52, 5.822, -6.42], [2.514, 1.457, -6.423], [1.26, 3.641, -6.423], [-0.001, 1.455, -6.42], [-1.26, 3.636, -6.422], [3.774, 2.182, -5.91], [2.519, 4.366, -5.906], [1.258, 2.188, -5.904], [3.781, 6.543, -5.902], [2.517, 0.003, -5.91], [-2.517, 4.364, -5.907], [-0.003, 4.364, -5.91], [5.034, 0.003, -5.906], [6.29, 2.182, -5.906], [2.518, 4.367, -4.363], [3.774, 2.183, -4.365], [-0.002, 4.363, -4.369], [5.038, -0.001, -4.364], [1.256, 2.186, -4.361], [-2.516, 4.361, -4.366], [2.523, 0.004, -4.369], [-1.264, 2.18, -4.361], [7.557, 0.0, -4.365], [5.032, 2.91, -3.85], [3.781, 5.09, -3.85], [6.299, 0.724, -3.853], [-0.005, 2.91, -3.854], [-1.259, 5.091, -3.854], [1.262, 0.728, -3.852], [2.518, 2.911, -3.853], [1.255, 5.087, -3.856], [3.78, 0.729, -3.853], [5.036, 2.907, -2.313], [3.777, 5.088, -2.313], [6.294, 0.727, -2.313], [0.0, 2.907, -2.313], [-1.259, 5.088, -2.313], [1.259, 0.727, -2.313], [2.518, 2.907, -2.313], [1.259, 5.088, -2.313], [3.777, 0.727, -2.313], [-1.259, 3.634, -1.799], [-2.518, 5.814, -1.799], [0.0, 1.454, -1.799], [1.259, 3.634, -1.799], [0.0, 5.814, -1.799], [2.518, 1.454, -1.799], [3.777, 3.634, -1.799], [2.518, 5.814, -1.799], [5.036, 1.454, -1.799], [-1.259, 3.634, -0.257], [-2.518, 5.814, -0.257], [0.0, 1.454, -0.257], [1.259, 3.634, -0.257], [0.0, 5.814, -0.257], [2.518, 1.454, -0.257], [3.777, 3.634, -0.257], [2.518, 5.814, -0.257], [5.036, 1.454, -0.257], [0.0, 4.361, 0.257], [-1.259, 6.541, 0.257], [1.259, 2.18, 0.257], [2.518, 4.361, 0.257], [1.259, 6.541, 0.257], [3.777, 2.18, 0.257], [5.036, 4.361, 0.257], [0.0, 0.0, 0.257], [-1.259, 2.18, 0.257], [0.0, 4.361, 1.799], [-1.259, 6.541, 1.799], [1.259, 2.18, 1.799], [2.518, 4.361, 1.799], [1.259, 6.541, 1.799], [3.777, 2.18, 1.799], [5.036, 4.361, 1.799], [0.0, 0.0, 1.799], [-1.259, 2.18, 1.799], [1.259, 5.088, 2.313], [3.777, 0.727, 2.313], [2.518, 2.907, 2.313], [3.777, 5.088, 2.313], [6.294, 0.727, 2.313], [5.036, 2.907, 2.313], [-1.259, 5.088, 2.313], [1.259, 0.727, 2.313], [0.0, 2.907, 2.313], [1.26, 5.089, 3.852], [3.778, 0.726, 3.853], [2.517, 2.905, 3.851], [3.774, 5.091, 3.852], [6.294, 0.731, 3.858], [5.033, 2.906, 3.858], [-1.261, 5.087, 3.854], [1.254, 0.728, 3.851], [-0.002, 2.905, 3.856], [-2.517, 5.817, 4.368], [-0.001, 5.813, 4.368], [1.258, 3.634, 4.365], [0.001, 1.455, 4.369], [3.774, 3.636, 4.366], [-1.26, 3.634, 4.366], [2.517, 1.45, 4.364], [2.517, 5.819, 4.37], [5.032, 1.452, 4.367], [1.257, 3.635, 5.908], [2.519, 5.814, 5.911], [-2.518, 5.816, 5.91], [-1.265, 3.634, 5.91], [3.775, 3.637, 5.908], [-0.001, 1.453, 5.909], [-0.002, 5.81, 5.91], [5.032, 1.452, 5.908], [2.518, 1.452, 5.907], [2.516, 4.361, 6.425], [-2.524, 4.367, 6.431], [-0.007, 4.354, 6.429], [1.259, 2.18, 6.424], [1.258, 6.536, 6.428], [3.775, 2.182, 6.425], [0.003, 0.003, 6.432], [6.29, 2.177, 6.426], [2.519, -0.002, 6.432], [6.286, 2.18, 7.958], [1.257, 6.535, 7.962], [1.26, 2.183, 7.955], [3.777, 2.18, 7.958], [2.517, 4.364, 7.952], [-0.0, 0.007, 7.965], [-0.006, 4.352, 7.962], [-2.524, 4.367, 7.97], [-1.256, 6.541, 7.969], [2.519, 2.91, 8.464], [5.025, 2.915, 8.478], [1.263, 0.73, 8.491], [1.254, 5.073, 8.471], [-0.012, 2.895, 8.489], [-1.262, 5.085, 8.489], [3.783, 0.719, 8.49], [3.77, 5.105, 8.497], [6.289, 0.726, 8.509], [1.245, 0.716, 9.875], [-0.052, 2.871, 9.873], [3.739, 5.123, 9.881], [3.806, 0.702, 9.878], [6.284, 0.733, 9.881], [2.5, 2.906, 9.881], [-1.292, 5.045, 9.89], [4.95, 2.944, 9.882], [1.214, 5.049, 9.879], [-0.492, 1.983, 10.114], [3.258, 5.975, 10.13], [4.785, 0.774, 10.137], [1.635, 4.192, 10.149], [-2.067, 3.746, 10.156], [1.913, 1.368, 10.175], [3.466, 3.02, 10.144], [-0.347, 5.114, 10.181], [1.121, 3.274, 12.381], [0.61, 0.422, 12.385], [3.878, 4.199, 12.383], [1.653, 6.071, 12.387], [6.04, 2.356, 12.391], [3.304, 1.362, 12.398], [-2.588, 5.431, 13.043], [6.542, 0.768, 13.073], [2.235, 4.506, 13.081], [-0.476, 3.613, 13.068], [4.389, 2.63, 13.093], [1.678, 1.704, 13.096], [0.046, 6.351, 13.075], [0.062, 2.029, 15.375], [2.772, 2.945, 15.395], [0.621, 4.816, 15.369], [2.232, 0.143, 15.362], [-2.082, 3.883, 15.366], [3.336, 5.748, 15.358], [4.918, 1.061, 15.376], [6.537, 0.744, 16.285], [1.635, 1.674, 16.359], [-0.476, 3.579, 16.385], [-2.624, 5.413, 16.408], [4.44, 2.578, 16.36], [2.258, 4.535, 16.312], [0.011, 6.313, 16.426], [1.15, 3.252, 17.74], [3.863, 4.195, 17.733], [1.712, 6.059, 17.722], [3.314, 1.392, 17.734], [-0.988, 5.135, 17.705], [0.63, 0.456, 17.715], [6.002, 2.327, 17.728], [0.092, 2.092, 19.18], [2.783, 2.907, 19.129], [0.628, 4.807, 19.171], [2.208, 0.148, 19.147], [-2.152, 3.805, 19.194], [3.29, 5.732, 19.129], [5.004, 1.05, 19.177], [2.238, 4.495, 20.092], [-2.623, 5.437, 20.094], [6.571, 0.768, 20.096], [4.382, 2.612, 20.125], [0.074, 6.371, 20.093], [1.698, 1.697, 20.118], [-0.476, 3.582, 20.105]]}, "structure_relaxed_in_r2scan": {"lattice_angstrom": [[7.553, 0.0, 0.0], [-3.777, 6.541, 0.0], [0.278, -0.373, 37.68]], "species": ["Pd", "Pd", "Pd", "Pd", "Pd", "Pd", "Pd", "H", "H", "H", "H", "H", "H", "H", "H", "H", "H", "H", "H", "H", "H", "O", "O", "O", "O", "O", "O", "O", "O", "O", "C", "C", "C", "C", "C", "C", "C", "C", "C", "C", "C", "C", "C", "C", "C", "C", "C", "C", "C", "C", "C", "C", "C", "C", "C", "C", "C", "C", "C", "C", "C", "C", "C", "C", "C", "C", "C", "C", "C", "C", "C", "C", "C", "C", "C", "C", "C", "C", "C", "C", "C", "C", "C", "C", "C", "C", "C", "C", "C", "C", "C", "C", "C", "C", "C", "C", "C", "C", "C", "C", "C", "C", "C", "C", "C", "C", "C", "C", "C", "C", "C", "C", "C", "C", "C", "C", "C", "C", "C", "C", "C", "C", "C", "C", "C", "C", "C", "C", "C", "C", "C", "C", "C", "C", "C", "C", "C", "C", "C", "C", "C", "C", "C", "C", "C", "C", "C", "C", "C", "C", "C", "C", "C", "C", "C", "C", "C", "C", "C", "C", "C", "C", "C", "C", "C", "C", "C", "C", "C", "C", "C", "C", "C", "C", "C", "C", "C", "C", "C", "C", "C", "C", "C", "C", "C", "C", "C", "C", "C", "C", "C", "C", "C", "C", "C", "C", "C", "C", "C", "C", "C", "C", "C", "C", "C", "C", "C", "C", "C", "C", "O", "O", "O", "O", "O", "O", "O", "O", "O", "H", "H", "H", "H", "H", "H", "H", "H", "H", "H", "H", "H", "H", "H", "Pd", "Pd", "Pd", "Pd", "Pd", "Pd", "Pd", "Pd", "Pd", "Pd", "Pd", "Pd", "Pd", "Pd", "H", "H", "H", "H", "H", "H", "H", "Pd", "Pd", "Pd", "Pd", "Pd", "Pd", "Pd", "H", "H", "H", "H", "H", "H", "H", "Pd", "Pd", "Pd", "Pd", "Pd", "Pd", "Pd"], "cartesian_positions_angstrom": [[-1.253, 5.518, -15.257], [5.223, -0.122, -15.237], [3.628, 4.552, -15.228], [0.422, 0.799, -15.249], [5.783, 2.677, -15.219], [0.918, 3.615, -15.233], [3.047, 1.721, -15.228], [2.528, 3.286, -14.588], [0.337, 5.202, -14.578], [3.084, 6.144, -14.599], [-0.147, 2.335, -14.583], [5.26, 4.272, -14.578], [4.656, 1.459, -14.581], [3.327, 5.754, -12.255], [0.382, 6.464, -12.271], [-2.151, 6.478, -12.261], [5.79, 1.431, -12.224], [1.921, 3.716, -12.248], [0.344, 2.152, -12.234], [-0.994, 4.322, -12.176], [4.293, 3.103, -12.168], [-3.707, 6.538, -11.947], [1.288, 2.227, -11.946], [2.556, 0.03, -11.936], [2.553, 4.399, -11.932], [3.823, 2.229, -11.936], [-2.466, 4.335, -11.916], [-1.186, 2.184, -11.926], [-0.01, 4.401, -11.93], [5.076, 0.048, -11.949], [-2.504, 4.374, -10.562], [3.79, 2.208, -10.554], [2.517, 0.019, -10.542], [3.786, 6.54, -10.534], [2.523, 4.372, -10.537], [1.259, 2.198, -10.541], [-0.003, 4.383, -10.541], [1.257, 6.558, -10.542], [-1.247, 2.185, -10.522], [3.776, 0.733, -10.021], [6.296, 0.72, -10.013], [1.26, 0.73, -10.019], [2.516, 2.911, -10.015], [3.779, 5.085, -10.013], [1.26, 5.091, -10.016], [-1.254, 5.09, -9.998], [5.046, 2.902, -10.0], [0.001, 2.911, -10.008], [3.774, 0.73, -8.478], [6.295, 0.726, -8.476], [3.778, 5.088, -8.476], [2.516, 2.91, -8.476], [5.038, 2.909, -8.473], [-1.257, 5.09, -8.472], [1.256, 5.091, -8.474], [1.257, 0.728, -8.478], [-0.002, 2.91, -8.475], [5.036, 1.452, -7.958], [-2.517, 5.813, -7.96], [3.777, 3.634, -7.96], [2.516, 1.457, -7.965], [2.519, 5.814, -7.961], [0.0, 5.816, -7.96], [0.0, 1.454, -7.96], [1.259, 3.634, -7.96], [-1.259, 3.634, -7.955], [5.035, 1.454, -6.42], [-2.517, 5.816, -6.42], [3.777, 3.634, -6.42], [0.0, 5.816, -6.421], [2.518, 5.812, -6.421], [2.517, 1.453, -6.424], [1.259, 3.636, -6.421], [-0.001, 1.453, -6.421], [-1.258, 3.636, -6.419], [3.777, 2.18, -5.904], [2.518, 4.359, -5.904], [1.259, 2.181, -5.907], [3.777, 6.541, -5.904], [2.518, 0.001, -5.904], [-2.517, 4.361, -5.903], [0.001, 4.361, -5.903], [5.037, 0.001, -5.903], [6.294, 2.181, -5.904], [2.517, 4.359, -4.362], [3.777, 2.181, -4.363], [0.001, 4.361, -4.363], [5.036, 0.001, -4.363], [1.257, 2.18, -4.365], [-2.52, 4.361, -4.362], [2.517, -0.0, -4.364], [-1.26, 2.181, -4.363], [7.551, -0.001, -4.364], [5.035, 2.908, -3.851], [3.775, 5.088, -3.851], [6.294, 0.728, -3.853], [-0.001, 2.908, -3.852], [-1.259, 5.087, -3.852], [1.258, 0.726, -3.853], [2.517, 2.905, -3.852], [1.259, 5.089, -3.852], [3.776, 0.727, -3.853], [5.036, 2.907, -2.313], [3.777, 5.088, -2.313], [6.294, 0.727, -2.313], [0.0, 2.907, -2.313], [-1.259, 5.088, -2.313], [1.259, 0.727, -2.313], [2.518, 2.907, -2.313], [1.259, 5.088, -2.313], [3.777, 0.727, -2.313], [-1.259, 3.634, -1.799], [-2.518, 5.814, -1.799], [0.0, 1.454, -1.799], [1.259, 3.634, -1.799], [0.0, 5.814, -1.799], [2.518, 1.454, -1.799], [3.777, 3.634, -1.799], [2.518, 5.814, -1.799], [5.036, 1.454, -1.799], [-1.259, 3.634, -0.257], [-2.518, 5.814, -0.257], [0.0, 1.454, -0.257], [1.259, 3.634, -0.257], [0.0, 5.814, -0.257], [2.518, 1.454, -0.257], [3.777, 3.634, -0.257], [2.518, 5.814, -0.257], [5.036, 1.454, -0.257], [0.0, 4.361, 0.257], [-1.259, 6.541, 0.257], [1.259, 2.18, 0.257], [2.518, 4.361, 0.257], [1.259, 6.541, 0.257], [3.777, 2.18, 0.257], [5.036, 4.361, 0.257], [0.0, 0.0, 0.257], [-1.259, 2.18, 0.257], [0.0, 4.361, 1.799], [-1.259, 6.541, 1.799], [1.259, 2.18, 1.799], [2.518, 4.361, 1.799], [1.259, 6.541, 1.799], [3.777, 2.18, 1.799], [5.036, 4.361, 1.799], [0.0, 0.0, 1.799], [-1.259, 2.18, 1.799], [1.259, 5.088, 2.313], [3.777, 0.727, 2.313], [2.518, 2.907, 2.313], [3.777, 5.088, 2.313], [6.294, 0.727, 2.313], [5.036, 2.907, 2.313], [-1.259, 5.088, 2.313], [1.259, 0.727, 2.313], [0.0, 2.907, 2.313], [1.257, 5.089, 3.85], [3.777, 0.728, 3.852], [2.516, 2.911, 3.849], [3.776, 5.093, 3.851], [6.295, 0.729, 3.856], [5.036, 2.909, 3.857], [-1.259, 5.087, 3.851], [1.254, 0.731, 3.852], [-0.003, 2.91, 3.855], [-2.515, 5.818, 4.368], [-0.002, 5.816, 4.364], [1.258, 3.637, 4.362], [-0.001, 1.459, 4.367], [3.776, 3.638, 4.364], [-1.261, 3.638, 4.367], [2.517, 1.455, 4.366], [2.516, 5.815, 4.363], [5.033, 1.454, 4.365], [1.256, 3.636, 5.9], [2.518, 5.818, 5.901], [-2.518, 5.821, 5.908], [-1.264, 3.637, 5.905], [3.774, 3.638, 5.904], [0.001, 1.458, 5.906], [0.001, 5.815, 5.904], [5.033, 1.454, 5.904], [2.519, 1.457, 5.906], [2.517, 4.365, 6.419], [-2.521, 4.368, 6.425], [-0.002, 4.359, 6.42], [1.262, 2.183, 6.422], [1.262, 6.538, 6.423], [3.778, 2.183, 6.422], [0.002, 0.005, 6.426], [6.292, 2.179, 6.421], [2.522, 0.001, 6.426], [6.29, 2.179, 7.956], [1.26, 6.533, 7.958], [1.262, 2.181, 7.956], [3.783, 2.18, 7.96], [2.516, 4.361, 7.948], [0.005, 0.01, 7.962], [-0.006, 4.348, 7.952], [-2.521, 4.365, 7.967], [-1.249, 6.542, 7.967], [2.524, 2.896, 8.477], [5.037, 2.906, 8.478], [1.279, 0.715, 8.495], [1.264, 5.064, 8.472], [-0.001, 2.882, 8.492], [-1.25, 5.075, 8.488], [3.795, 0.712, 8.483], [3.779, 5.096, 8.495], [6.3, 0.714, 8.508], [1.258, 0.717, 9.876], [-0.032, 2.876, 9.877], [3.766, 5.126, 9.877], [3.802, 0.697, 9.878], [6.28, 0.721, 9.886], [2.493, 2.909, 9.883], [-1.273, 5.059, 9.9], [4.978, 2.92, 9.887], [1.235, 5.049, 9.879], [-0.44, 1.992, 10.133], [3.251, 5.96, 10.126], [4.788, 0.738, 10.138], [1.684, 4.198, 10.144], [-2.043, 3.71, 10.179], [2.173, 0.719, 10.204], [3.447, 2.993, 10.161], [-0.321, 5.032, 10.178], [1.082, 3.304, 12.446], [0.577, 0.439, 12.447], [3.822, 4.216, 12.461], [1.62, 6.083, 12.451], [6.0, 2.365, 12.457], [3.278, 1.381, 12.464], [-2.634, 5.444, 13.104], [6.508, 0.779, 13.107], [2.18, 4.52, 13.131], [-0.522, 3.618, 13.129], [4.355, 2.658, 13.139], [1.644, 1.716, 13.107], [0.013, 6.376, 13.135], [-0.007, 2.03, 15.403], [2.686, 2.948, 15.407], [0.528, 4.83, 15.41], [2.143, 0.155, 15.389], [-2.162, 3.901, 15.419], [3.249, 5.752, 15.4], [4.839, 1.079, 15.409], [6.506, 0.772, 16.235], [1.813, 1.655, 16.533], [-0.345, 3.523, 16.447], [-2.543, 5.471, 16.576], [4.592, 2.583, 16.511], [2.306, 4.492, 16.356], [0.162, 6.225, 16.648], [1.084, 3.287, 17.76], [3.78, 4.223, 17.753], [1.644, 6.094, 17.758], [3.239, 1.433, 17.75], [-1.067, 5.174, 17.742], [0.55, 0.483, 17.745], [5.938, 2.357, 17.77], [0.098, 2.0, 19.267], [2.805, 2.917, 19.187], [0.66, 4.767, 19.301], [2.265, 0.081, 19.293], [-2.071, 3.786, 19.3], [3.342, 5.722, 19.167], [5.034, 1.024, 19.264], [2.272, 4.479, 20.14], [-2.597, 5.415, 20.122], [6.594, 0.738, 20.146], [4.408, 2.6, 20.157], [0.111, 6.356, 20.127], [1.729, 1.683, 20.131], [-0.438, 3.551, 20.146]]}}], "notes_on_the_results": {"notes": ["the search could add or remove atoms at the chemical potentials given, as if from a reservoir, and the interface energy includes what that gained; had the two crystals been their only source, with pure elements left over, the same cells would give −3.70 J/m², or less if those elements reacted in turn"]}, "run_times": ["structure search with the learned potential PET-MAD, 3 runs (113 to 293 atoms): 868 to 1,671 s each on 16 vCPUs (Intel Xeon).", "r²SCAN relaxation in our DFT code (275 atoms): 481 s on 16 vCPUs (AMD EPYC).", "r²SCAN single point in our DFT code (275 atoms): 661 s on 16 vCPUs (AMD EPYC)."]}